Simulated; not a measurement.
{"formula": "Ba3In4Al2", "space_group": "C2/m", "property": "electric field gradients and quadrupole couplings", "method": {"name": "r²SCAN", "program": "dft", "known_error": "In our tests on 74 crystals, 83 quadrupole couplings of various elements lay typically 10% from the measured ones, and within 25% four times in five, though small ones can be far off."}, "notes": ["The gradients are for atoms at rest. Vzz is the tensor's principal value of largest size. A coupling is the size of eQVzz/h, for the isotope's tabulated quadrupole moment Q (Stone, IAEA, INDC(NDS)-0833, 2021). A site's number counts its element's sites in the structure's order.", "Spin–orbit coupling is left out, which can move the gradients at and beside In. In our tests it moved some heavy elements' by next to nothing, and Bi's in Bi₂Se₃ by over half."], "caution": "Some of these results are doubtful; see the notes after them.", "structure": {"cell": {"a": 13.375, "b": 4.77, "c": 9.813, "beta": 95.88}, "sites": [["Ba", "2a", 0, 0, 0], ["Ba", "4i", 0.3348, 0, 0.3353], ["In", "4i", 0.0579, 0, 0.3843], ["In", "4i", 0.2799, 0, 0.9374], ["Al", "4i", 0.3891, 0, 0.7201]], "relaxed_in": "r²SCAN", "starting_structure": "a calculated one from the Alexandria database"}, "values": {"sites": {"Ba1": {"Vzz_1e21_V_per_m2": -1.93, "asymmetry": 0.15, "isotope": "137Ba", "quadrupole_coupling_size_MHz": 11.0, "highest_NQR_line_MHz": 5.53}, "Ba2": {"Vzz_1e21_V_per_m2": -1.82, "asymmetry": 0.04, "isotope": "137Ba", "quadrupole_coupling_size_MHz": 10.4, "highest_NQR_line_MHz": 5.21}, "In1": {"Vzz_1e21_V_per_m2": 6.35, "asymmetry": 0.87, "isotope": "115In", "quadrupole_coupling_size_MHz": 118, "highest_NQR_line_MHz": 18.5}, "In2": {"Vzz_1e21_V_per_m2": -6.51, "asymmetry": 0.75, "isotope": "115In", "quadrupole_coupling_size_MHz": 121, "highest_NQR_line_MHz": 19.3}, "Al": {"Vzz_1e21_V_per_m2": 1.26, "asymmetry": 0.17, "Vzz_axis": "at 89° to its shortest bond (to In)", "isotope": "27Al", "quadrupole_coupling_size_MHz": 4.46, "highest_NQR_line_MHz": 1.33}}}, "ground_state": {"method": "r²SCAN", "program": "dft", "energy_above_hull_meV_per_atom": 45, "magnetic_order": "none"}, "notes_on_the_results": {"notes": ["By Löwdin's projections, Al's p orbital along the axis of Vzz holds 0.77 electrons, and the two across it 0.74 each on average. These counts move charge from anions to cations, so they compare only between sites with like neighbours, and to about 0.03 electron. In our tests an imbalance of under 0.2 electron followed the gradient poorly.", "At Ba1, Ba2, In1 and In2, a coarser mesh of k-points may change the gradient by up to a quarter, or by 0.04 × 10²¹ V/m² where it is small.", "Where the asymmetry is near 1, Vzz's sign and axis say little."]}, "run_times": {"this_property": ["r²SCAN single point with electric field gradients, 2 runs (9 atoms): 17 s (750 k-points) and 26 s (1,296 k-points) on 16 vCPUs (AMD EPYC).", "r²SCAN single point (9 atoms, 375 k-points): 13 s on 16 vCPUs (AMD EPYC).", "Together these used 15 vCPU-minutes."]}}